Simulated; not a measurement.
{"formula": "BaCoTaO5", "space_group": "C2/c", "property": "phonon spectrum", "method": {"name": "harmonic phonons by finite displacements in r²SCAN+U", "program": "Our DFT code for the forces and phonopy 4.13 for the dynamical matrices, with our own scripts for the force constants, their interpolation and the sums", "known_error": "In our tests of r²SCAN, 11 of 136 crystals with a measured structure had an imaginary mode, and in 7 crystals whose lowest mode was at 20i to 73i cm⁻¹, VASP's lay within 9 cm⁻¹ of it. Those tests had phonopy's usual interpolation, and not this one, which hasn't been tested against measurement. It's least sure for the softest sound waves, which it can make too stiff or too soft, above all in layers, chains or molecules."}, "notes": ["The force constants are from frozen waves at 6 distinct wavevectors, on a superlattice that is at least 11 Å across.", "The LO–TO splitting is from Born charges and ε∞ found by perturbation theory in our DFT code with PBEsol+U, on the crystal as relaxed in PBEsol+U, with a U of 3.32 eV on Co, so the longitudinal modes and the highest frequency are less sure than the rest.", "The zone's boundary is listed only where a wave doubles the cell.", "A negative frequency is an imaginary one.", "Wavevectors q are in the reciprocal axes of the conventional cell. After ≡ comes the shortest equivalent one.", "The values leave out spin–orbit coupling.", "The remaining notes are on the crystal's structure and ground state.", "In our tests on oxides, the gap in r²SCAN with a U missed measured ones by 0.5 eV on average, and was about as often too wide as too narrow.", "r²SCAN+U can choose the wrong magnetic order, or give one to a crystal that really has none."], "caution": "Some of these results are doubtful; see the notes after them.", "structure": {"cell": {"a": 6.89, "b": 9.598, "c": 7.521, "beta": 111.81}, "sites": [["Ba", "4e", 0, 0.3307, 0.25], ["Co", "4e", 0, 0.6843, 0.25], ["Ta", "4a", 0, 0, 0], ["O", "4e", 0, 0.0562, 0.25], ["O", "8f", 0.0826, 0.1932, 0.5967], ["O", "8f", 0.1994, 0.438, 0.9126]], "relaxed_in": "r²SCAN+U (U = 2.3 eV on Co)", "starting_structure": "a calculated one from the Alexandria database"}, "values": {"has_imaginary_modes": true, "most_imaginary_frequency_cm-1": -93, "most_imaginary_at": "q = (1, 0, 0) ≡ (0, 1, 0)", "highest_frequency_cm-1": 893, "optical_frequencies_at_gamma_cm-1": [-92, 48, 50, 84, 104, 111, 121, 124, 134, 170, 174, 181, 195, 203, 210, 231, 232, 252, 258, 266, 271, 273, 311, 329, 340, 343, 351, 356, 374, 389, 395, 417, 417, 423, 446, 486, 490, 517, 533, 571, 589, 600, 692, 774, 893], "frequencies_at_zone_boundary_cm-1": {"q = (1, 0, 0) ≡ (0, 1, 0)": [-93, 29, 36, 57, 81, 90, 100, 109, 120, 122, 124, 132, 163, 184, 188, 190, 212, 229, 230, 235, 238, 256, 267, 285, 299, 312, 328, 330, 342, 354, 360, 379, 400, 404, 404, 444, 447, 453, 467, 473, 540, 564, 570, 589, 698, 715, 776, 888], "q = (1/2, 1/2, 0)": [-56, 22, 58, 60, 78, 85, 104, 107, 119, 128, 130, 135, 166, 179, 184, 189, 200, 216, 224, 239, 254, 255, 262, 287, 288, 313, 326, 330, 351, 358, 366, 373, 384, 391, 408, 442, 447, 462, 474, 495, 544, 545, 573, 598, 697, 710, 768, 893], "q = (1/2, 1/2, 1/2)": [28, 54, 62, 75, 81, 91, 106, 106, 110, 124, 156, 159, 163, 177, 179, 192, 207, 210, 219, 243, 253, 264, 270, 280, 303, 316, 325, 330, 335, 339, 369, 370, 386, 395, 422, 433, 447, 468, 480, 488, 536, 571, 575, 598, 703, 705, 838, 843], "q = (0, 0, 1/2)": [40, 40, 56, 56, 89, 89, 98, 98, 115, 115, 151, 151, 178, 178, 188, 188, 215, 215, 235, 235, 248, 248, 274, 274, 316, 316, 336, 336, 337, 337, 380, 380, 391, 391, 399, 399, 464, 464, 475, 475, 564, 564, 585, 585, 712, 712, 849, 849], "q = (1, 0, 1/2) ≡ (0, 1, 1/2)": [48, 48, 55, 55, 86, 86, 111, 111, 124, 124, 136, 136, 164, 164, 191, 191, 214, 214, 245, 245, 263, 263, 290, 290, 312, 312, 318, 318, 352, 352, 354, 354, 398, 398, 414, 414, 450, 450, 503, 503, 530, 530, 597, 597, 706, 706, 838, 838]}, "dispersion_cm-1": {"(ζ, 0, 0)": {"ζ = 0": [0, 0, 0, 48, 50, 84, 91, 111, 121, 124, 131, 140, 170, 181, 191, 203, 210, 231, 232, 247, 258, 266, 266, 273, 311, 314, 329, 340, 351, 356, 374, 389, 395, 415, 417, 417, 423, 483, 486, 490, 533, 566, 589, 600, 642, 692, 774, 893], "ζ = 1/2*": [-29, 30, 48, 63, 65, 94, 97, 106, 124, 125, 130, 170, 172, 173, 177, 189, 196, 225, 230, 235, 244, 254, 266, 298, 301, 309, 319, 340, 344, 357, 372, 374, 385, 403, 405, 422, 445, 472, 481, 481, 549, 557, 569, 589, 697, 708, 765, 893], "ζ = 1": [-93, 29, 36, 57, 81, 90, 100, 109, 120, 122, 124, 132, 163, 184, 188, 190, 212, 229, 230, 235, 238, 256, 267, 285, 299, 312, 328, 330, 342, 354, 360, 379, 400, 404, 404, 444, 447, 453, 467, 473, 540, 564, 570, 589, 698, 715, 776, 888]}, "(0, ζ, 0)": {"ζ = 0": [-92, 0, 0, 0, 48, 50, 84, 104, 115, 121, 124, 134, 171, 174, 181, 195, 203, 210, 231, 234, 252, 258, 271, 273, 305, 311, 329, 343, 350, 356, 366, 374, 395, 402, 417, 423, 445, 446, 486, 490, 517, 571, 589, 600, 664, 708, 774, 893], "ζ = 1/2*": [-59, 19, 31, 52, 68, 94, 99, 100, 109, 123, 123, 128, 148, 172, 193, 197, 202, 220, 236, 237, 245, 262, 270, 293, 294, 310, 316, 337, 346, 354, 367, 371, 393, 399, 422, 431, 456, 461, 468, 473, 532, 570, 572, 593, 675, 717, 777, 892], "ζ = 1": [-93, 29, 36, 57, 81, 90, 100, 109, 120, 122, 124, 132, 163, 184, 188, 190, 212, 229, 230, 235, 238, 256, 267, 285, 299, 312, 328, 330, 342, 354, 360, 379, 400, 404, 404, 444, 447, 453, 467, 473, 540, 564, 570, 589, 698, 715, 776, 888]}, "(0, 0, ζ)": {"ζ = 0": [-79, 0, 0, 0, 48, 52, 84, 105, 111, 121, 124, 135, 170, 181, 195, 203, 210, 231, 232, 240, 256, 258, 266, 273, 311, 313, 335, 340, 351, 356, 374, 382, 389, 395, 417, 417, 423, 447, 486, 490, 533, 562, 589, 600, 692, 724, 774, 893], "ζ = 1/4*": [-36, 18, 45, 53, 61, 72, 92, 100, 104, 128, 139, 141, 165, 184, 192, 201, 208, 223, 235, 240, 245, 260, 269, 272, 309, 320, 330, 333, 346, 355, 377, 378, 386, 396, 404, 406, 445, 457, 482, 482, 544, 570, 582, 595, 699, 722, 799, 884], "ζ = 1/2": [40, 40, 56, 56, 89, 89, 98, 98, 115, 115, 151, 151, 178, 178, 188, 188, 215, 215, 235, 235, 248, 248, 274, 274, 316, 316, 336, 336, 337, 337, 380, 380, 391, 391, 399, 399, 464, 464, 475, 475, 564, 564, 585, 585, 712, 712, 849, 849]}}, "density_of_states": {"bin_width_cm-1": 50, "percent_of_modes": [4, 9, 11, 9, 9, 8, 10, 9, 6, 7, 3, 6, 0, 1, 3, 1, 1, 2], "percent_imaginary": 0.9}, "mean_frequency_cm-1": null, "zero_point_energy_meV_per_atom": null, "vibrational_entropy_J_per_K_mol_atoms": null, "isochoric_heat_capacity_J_per_K_mol_atoms": null}, "ground_state": {"method": "r²SCAN+U", "program": "our DFT code", "energy_above_hull_meV_per_atom": 82, "magnetic_order": "antiferromagnetic"}, "notes_on_the_results": {"notes": ["For the interpolation, each force constant, apart from the dipoles' part, which is summed by Ewald's method, is shared among its pair's periodic images, with weights that fall as the seventh power of their distance, and the shares are then adjusted to meet Born and Huang's conditions of rotational invariance and zero stress. That leaves the modes at the superlattice's own wavevectors as they were calculated.", "There are imaginary modes at 3 of the 6 wavevectors that were calculated. The lowest calculated mode is 93i cm⁻¹ at the zone-boundary point q = (1, 0, 0) ≡ (0, 1, 0). It has 36% of its kinetic energy on Co, 32% on O and 31% on Ta, and moves the atoms mostly along a. O moves furthest. So the crystal would distort at 0 K, unless zero-point motion prevents it. Heat can make such a structure stable, which harmonic phonons can't show.", "The optical frequencies at Γ are without the shift of the longitudinal modes, which takes none above the highest.", "The sums over the modes don't count as values, since they need every mode to be real. With every imaginary mode, which is 0.9% of all, taken as a real one of the same size, the sums over the zone give a mean frequency of 319 cm⁻¹, a zero-point energy of 59.4 meV per atom, and at 298 K an entropy of 23.5 and a heat capacity of 19.9 J/(K·mol of atoms). The lowest gap in the spectrum runs from 604 to 646 cm⁻¹.", "The forces are those of its calculated antiferromagnetic order at 0 K.", "The dispersion's lines are in the reciprocal axes of the conventional cell, and run from Γ up to the wave that doubles the primitive cell. A point with * is interpolated, which is least sure for the lowest branches, and can make a real mode imaginary, or an imaginary one real. At ζ = 0 the longitudinal modes have their shift for that direction."]}, "run_times": {"this_property": ["Our DFT code, r²SCAN+U single point, 122 runs (spin-polarised): from 55 s (32 atoms, 64 k-points) to 3.4 min (64 atoms, 32 k-points) on 16 vCPUs (AMD EPYC), summing to 4.4 h.", "Our DFT code, PBEsol+U single point, 2 runs (32 atoms, 24 k-points, spin-polarised): 40 to 55 s each on 4 vCPUs (AMD EPYC).", "Our DFT code, PBEsol+U single point (32 atoms, 90 k-points, spin-polarised): 35 s on 16 vCPUs (AMD EPYC).", "Our DFT code, PBEsol+U search for the lowest filling of the orbitals (32 atoms, 6 k-points, spin-polarised, light settings): 98 s on 4 vCPUs (AMD EPYC).", "Our DFT code, PBEsol+U relaxation (32 atoms, 24 k-points, spin-polarised, 6 steps): 29 s on 16 vCPUs (AMD EPYC).", "Our DFT code, PBEsol+U single point with band energies, 3 runs (32 atoms, 90 k-points, spin-polarised): from 39 s (bands at 17 k-points) to 59 s (bands at 71 k-points) on 16 vCPUs (AMD EPYC), summing to 2.4 min.", "Our DFT code, PBEsol+U DFPT permittivity and Born charges with their ground state (32 atoms, 48 k-points, further k-points of its own for the field's response, spin-polarised): 2.7 min on 16 vCPUs (AMD EPYC).", "phonopy, phonon spectrum and thermal properties from given force constants (16 atoms): 5 s on 4 vCPUs (AMD EPYC).", "phonopy, phonon spectrum and thermal properties from given force constants (16 atoms): 45 s on 1 vCPU (Intel Xeon).", "phonopy, phonon density of states from given force constants (16 atoms): 14 s on 1 vCPU (Intel Xeon).", "phonopy, phonon dispersion from given force constants (16 atoms): 1 s on 1 vCPU (Intel Xeon).", "Together these used 72 vCPU-hours."]}}